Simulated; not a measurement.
{"formula": "La2Ni3ZnSi4", "space_group": "P-4m2", "property": "electric field gradients and quadrupole couplings", "method": {"name": "r²SCAN", "program": "our DFT code", "known_error": "In our tests on 74 crystals, 83 quadrupole couplings of various elements lay typically 10% from the measured ones, and within 25% four times in five, though small ones can be far off."}, "notes": ["The gradients are for atoms at rest. Vzz is the tensor's principal value of largest size. A coupling is the size of eQVzz/h, for the isotope's tabulated quadrupole moment Q (Stone, IAEA, INDC(NDS)-0833, 2021). A site's number counts its element's sites in the structure's order."], "caution": "Some of these results are doubtful; see the notes after them.", "structure": {"cell": {"a": 4.105, "c": 9.817}, "sites": [["La", "2g", 0, 0.5, 0.2555], ["Ni", "1a", 0, 0, 0], ["Ni", "2g", 0, 0.5, 0.6166], ["Zn", "1b", 0.5, 0.5, 0], ["Si", "1c", 0.5, 0.5, 0.5], ["Si", "1d", 0, 0, 0.5], ["Si", "2g", 0, 0.5, 0.8624]], "relaxed_in": "r²SCAN", "starting_structure": "a calculated one from the Alexandria database"}, "values": {"sites": {"La": {"Vzz_1e21_V_per_m2": 5.89, "asymmetry": 0.54, "Vzz_axis": "along c", "isotope": "139La", "quadrupole_coupling_size_MHz": 29.4, "highest_NQR_line_MHz": 6.1}, "Ni1": {"Vzz_1e21_V_per_m2": -1.24, "asymmetry": 0.0, "isotope": "61Ni", "quadrupole_coupling_size_MHz": 4.86, "highest_NQR_line_MHz": 2.43}, "Ni2": {"Vzz_1e21_V_per_m2": -0.95, "asymmetry": 0.15, "isotope": "61Ni", "quadrupole_coupling_size_MHz": 3.72, "highest_NQR_line_MHz": 1.86}, "Zn": {"Vzz_1e21_V_per_m2": -2.44, "asymmetry": 0.0, "isotope": "67Zn", "quadrupole_coupling_size_MHz": 7.19, "highest_NQR_line_MHz": 2.16}, "Si1": {"Vzz_1e21_V_per_m2": -3.94, "asymmetry": 0.0}, "Si2": {"Vzz_1e21_V_per_m2": -3.89, "asymmetry": 0.0}, "Si3": {"Vzz_1e21_V_per_m2": -0.93, "asymmetry": 0.43}}}, "ground_state": {"method": "r²SCAN", "program": "our DFT code", "energy_above_hull_meV_per_atom": 4, "magnetic_order": "none"}, "notes_on_the_results": {"notes": ["The gradient at Ni1 and Ni2 is less sure than the known error says. In our repeats of gradients over 0.3 × 10²¹ V/m² that passed our other checks, our DFT code's and VASP's sizes differed by over a quarter at 17 of 48 sites of Ni and 12 of 44 of Ir, against 4% of all others.", "At Ni1, Ni2, Zn, Si1, Si2 and Si3, a coarser mesh of k-points may change the gradient by up to a quarter, or by 0.04 × 10²¹ V/m² where it is small."]}, "run_times": {"this_property": ["Our DFT code, r²SCAN single point with electric field gradients (10 atoms, 2,352 k-points): 39 s on 16 vCPUs (AMD EPYC).", "Our DFT code, r²SCAN single point with electric field gradients (10 atoms, 1,152 k-points): 77 s on 4 vCPUs (AMD EPYC).", "Together these used 16 vCPU-minutes."]}}